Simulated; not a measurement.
{"formula": "Pb3(PO4)2", "space_group": "R-3m", "property": "spin–orbit splittings at the band edges", "method": {"name": "r²SCAN with spin–orbit coupling", "program": "dft", "known_error": "In our tests on 11 semiconductors with no atom heavier than tellurium, r²SCAN's split-off energies were typically 5% under the measured ones (in Carrier and Wei, arXiv:cond-mat/0403409), while its gaps are usually too narrow, and its spin splittings have had only one test against measurement (Sakano et al., arXiv:1205.3005)."}, "notes": ["The bands, and so the gap, were made self-consistent with spin–orbit coupling, with no atom moved.", "The crystal has an inversion, which with time reversal keeps every level twofold, so no band's spins are split.", "Coordinates of k are in the reciprocal axes of the conventional cell.", "The remaining notes are on the crystal's structure and ground state.", "The gap in r²SCAN+rVV10 is typically 20 to 30% too narrow, by our tests.", "With spin–orbit coupling a gap in r²SCAN+rVV10 is usually too narrow, so it needn't be nearer the real one than the gap without."], "caution": "The crystal's structure or ground state is in some doubt; see the notes after the results.", "structure": {"cell": {"a": 5.454, "c": 20.163}, "sites": [["Pb", "3a", 0, 0, 0], ["Pb", "6c", 0, 0, 0.2111], ["P", "6c", 0, 0, 0.4042], ["O", "6c", 0, 0, 0.3279], ["O", "18h", 0.1542, 0.8458, 0.5698]], "relaxed_in": "r²SCAN+rVV10", "starting_structure": "a calculated one from the Materials Project"}, "values": {"r²SCAN_gap_without_the_coupling_eV": 3.85, "r²SCAN_gap_with_the_coupling_eV": 3.38, "valence_top_at": "near k = (0.15, 0.42, 1.01)", "conduction_bottom_at": "near k = (0, 0.4, 0.28)", "valence_spin_splitting_meV": 0, "valence_spin_splitting_coefficient_α_eV_Å": 0, "conduction_spin_splitting_meV": 0, "conduction_spin_splitting_coefficient_α_eV_Å": 0}, "ground_state": {"method": "r²SCAN+rVV10", "program": "dft", "energy_above_hull_meV_per_atom": 5, "magnetic_order": "none"}, "notes_on_the_results": {"notes": ["Without the coupling, neither edge is a threefold level that lies clear of the other bands, so no split-off energy is given.", "The remaining notes are on the crystal's structure and ground state.", "The crystal lies 5 meV per atom above another structure of this formula, a measured one (COD 2102242) in space group C2/c."]}, "run_times": {"this_property": ["r²SCAN single point, 2 runs (13 atoms): 7 s (108 k-points) and 9 s (245 k-points) on 4 vCPUs (AMD EPYC).", "r²SCAN single point with band energies, 4 runs (13 atoms, 108 k-points): from 9 s (bands at 15 k-points) to 14 s (bands at 52 k-points) on 4 vCPUs (AMD EPYC), summing to 46 s.", "r²SCAN+SOC single point with band energies (13 atoms, 108 k-points, with a search for the band edges over many further k-points): 9 s on 16 vCPUs (AMD EPYC).", "Together these used 6.5 vCPU-minutes."]}}